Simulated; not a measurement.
{"formula": "Ca3MgO4", "space_group": "Cmmm", "property": "point defect", "of": {"defect": "interstitial H"}, "method": {"name": "HSE06 supercell at one k-point, with the atoms held where r²SCAN left them after a search in PBEsol, and corrected for its size", "program": "VASP 6.6.1, with our DFT code for the band gap and the permittivities, and pydefect 0.10.1 for the correction", "known_error": "Hydrogen's levels were 0.09 eV from measured ones on average in eight semiconductors, though in wide gaps it came out deep where a shallow state is also seen."}, "notes": ["Charges from +1 to −1 were calculated, in a supercell of 72 atoms whose images lie 9.9 Å apart. There, at one mean-value k-point, away from Γ, VASP relaxed twelve defect structures with PBEsol, and then, with r²SCAN, the best at each charge that the defect held. A relaxation stops, often at its first step in the second functional, once it is predicted to gain under 4 meV more in the first or 8 meV in the second, and that gain is counted. One that runs out of steps may have up to 50 meV left. The size correction (after Kumagai and Oba) uses a static permittivity of 16.3 to 19.0 by axis.", "Only its likeliest places were calculated, so a lower one may have been missed. Only the nearest neighbours are listed, so longer bonds may be left out.", "The remaining notes are on the crystal's structure and ground state.", "The gap in r²SCAN is typically 20 to 30% too narrow, by our tests."], "caution": "Some of these results are doubtful; see the notes after them.", "values": {"host_band_gap_eV": 5.61, "stable_charges": [1, -1], "transition_levels": [{"charges": "+1/-1", "above_valence_band_eV": 3.83, "below_conduction_band_eV": 1.78}]}, "structure": {"cell": {"a": 6.602, "b": 9.329, "c": 3.302}, "sites": [["Ca", "2a", 0, 0, 0], ["Ca", "4f", 0.25, 0.25, 0.5], ["Mg", "2b", 0.5, 0, 0], ["O", "4h", 0.2641, 0, 0.5], ["O", "4i", 0, 0.2577, 0]], "relaxed_in": "r²SCAN", "starting_structure": "a calculated one from the Alexandria database"}, "ground_state": {"method": "r²SCAN", "program": "our DFT code", "energy_above_hull_meV_per_atom": 85, "magnetic_order": "none"}, "notes_on_the_results": {"notes": ["VASP then ran HSE06 on three of the defect's structures and on the perfect cell, with the atoms held. Those are the states that were stable in r²SCAN or might become so, and the hybrid hasn't tested any other charge. The valence-band top is the perfect cell's highest level, moved by r²SCAN's step from its k-point to the true top, and the gap of 5.6 eV is HSE06's by our DFT code.", "As the Fermi level rises through the gap, the defect's charge goes from +1 to −1. (+1/−1) lies 3.83 eV above the valence-band top and 1.78 eV below the conduction-band bottom. It takes more than one electron at once (negative U), and there the charge 0 lies 1.53 eV higher.", "Counting from the valence-band top, the study from r²SCAN's energies, in the same gap, has (+1/−1) at 3.73 eV.", "At a charge of +1, it has 1 O at 0.99 Å. At a charge of −1, it has 4 Ca at 1.95 to 2.01 Å and 4 O at 2.32 Å.", "HSE06 often makes so wide a gap too narrow, by a few tenths of an eV or, in the widest, by over 2 eV, so levels may lie further from one edge or both than is given, and one just inside the true gap may be missed."]}, "run_times": {"this_property": ["Our DFT code, r²SCAN single point (8 atoms, 96 k-points): 4 s on 4 vCPUs (AMD EPYC).", "Our DFT code, HSE06 single point with band energies (8 atoms, 54 k-points, bands at 1 k-point): 13 s on 16 vCPUs (AMD EPYC).", "Our DFT code, r²SCAN single point with band energies (8 atoms, 225 k-points, bands at 4 k-points): 6 s on 4 vCPUs (AMD EPYC).", "Our DFT code, r²SCAN DFPT Γ-point phonons, permittivity and Born charges with their ground state (8 atoms, 96 k-points, further k-points of its own for the field's response): 14 s on 16 vCPUs (AMD EPYC).", "pydefect, finite-size charge corrections, 14 runs: 2 to 3 s each on 4 vCPUs (AMD EPYC), summing to 37 s.", "Its runs, timed or not, include those on the perfect crystal, and the semilocal search for the defect's structures."]}}